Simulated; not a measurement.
{"material": "amorphous SiO₂/largely crystalline HfO₂ with an oxide layer of 75% Gd and 25% Zr", "family": "dipole layers between amorphous silica and largely crystalline hafnia", "design": {"dopant": "Zr", "codopant": "Gd", "share": 75}, "added_cations_1e14_per_cm2": {"Gd": 5.44, "Zr": 1.81}, "method": "Learned potentials made this structure. NEP89 quenched the two films, and PET-MAD relaxed them, and then, with every mass set to 25 u, melted the middle of the stack at 5000 K, held it at 3200 K for 4.5 ps, cooled it to 1400 K in 9 ps and then to 100 K, and relaxed it. r²SCAN in VASP at 420 eV (PAW, Γ point, dipole correction) then relaxed it for up to 12 steps, towards 0.12 eV/Å. Atoms tagged 0 stayed where the potentials put them, and those tagged 2 moved as one body. A threshold shift is the vacuum step of a blank, which is the same stack with a layer of HfO₂, less this stack's. The learned potential is poor for open 4f shells, so it melted Y in place of Gd, and only the DFT relaxation tells the two apart. There Gd is trivalent, with its 4f electrons held in the core, so their levels are left out of the gap. Our DFT code has no PAW file of Eu, Gd or Yb with 4f in the core, so VASP calculated these cells. The undoped ones are our DFT code's.", "check_against_measurements": "This method missed its check: for six elements, differences between mean shifts were 0.32 V off, where 0.25 was allowed and predicting no change gives 0.44. That supports a large change's direction, and not its size. The other quantities are unchecked. Measured with Gd alone, in other stacks: about −0.35 V from a cap of unknown dose, though +0.11 V without the gate's silicon overlayer (Caraveo-Frescas et al., Applied Physics Letters, 2012). No measured shift was compared for Zr.", "limits": "There is no silicon channel, gate metal or fixed charge, and the layer was put at the interface by hand. The potentials have no explicit long-range electrostatics. PET-MAD's energies favour large dipoles more than r²SCAN's do, so it probably exaggerates differences between layers. The slab's free faces can set its gap. The melt's height is fixed by an assumed volume for each oxide, which the added thickness mostly repeats.", "note": "This is one small glass. Its step scatters from glass to glass by 0.6 to 1.2 V, depending on the layer, so only the mean of many is a prediction. A state's shares are of its weight inside VASP's PAW spheres, and another division would give other shares.", "zero_of_the_shifts": "The blank only adds HfO₂ to HfO₂, which should shift nothing, yet its vacuum step lies 0.26 ± 0.05 V from that of the stack with no layer, for an unknown cause. So the zero of these shifts is unsure by about that much, and those from the blank were mostly more negative than the measured ones. This layer's mean shift is negative from the blank and positive from the stack with no layer, so the calculation doesn't show which way it moves a threshold.", "threshold_shift_of_all_cells_V": {"mean": -0.244, "standard_error": 0.07, "cells": 128, "mean_from_the_stack_with_no_layer": 0.021}, "r2SCAN": {"vacuum_step_hafnia_less_silica_eV": -1.131, "slab_gap_eV": 4.301, "highest_filled_state_shares": {"O": 0.94, "Si": 0.0, "Hf": 0.01, "Gd": 0.02, "Zr": 0.02}, "lowest_empty_state_shares": {"O": 0.17, "Si": 0.0, "Hf": 0.26, "Gd": 0.05, "Zr": 0.51}, "threshold_shift_V": 0.114, "largest_force_left_eV_per_angstrom": 0.171, "dopants": {"Gd": {"effective_coordination_number": 5.08, "oxygen_bond_angstrom": 2.294, "share_of_its_oxygens_on_Si": 0.43, "share_of_its_oxygens_on_Hf": 0.39}, "Zr": {"effective_coordination_number": 5.17, "oxygen_bond_angstrom": 2.088, "share_of_its_oxygens_on_Si": 0.25, "share_of_its_oxygens_on_Hf": 0.58}}, "Si_O_Si_bridges": 43, "oxygens_on_one_Si": 10, "O_O_bonds": 0}, "structure_from_the_learned_potentials": {"cell_angstrom": [10.5, 10.5, 29.0], "elements": "O Si O O O Si Si Si Si O O Si O O O O Si O O O O O O Si O Si O O O O O Si O O O O Si O O Si O O Si O Si Si O O O Si Si Si Si O Si Si O Si O O O Si Si O O O O O O O O O O Hf O O O Hf Hf Hf O O O Hf O O O O Hf Hf Hf Hf O Hf Hf O O O O O Hf Hf O O O Hf Hf Hf O O O O O O O Hf O O O O O O O Hf O O Hf Hf Hf O O Hf O O O O Hf O O O O O O Hf Gd Gd O O O O O O Gd O O Gd Zr O O O Gd Zr Gd O O", "tags": "100111011111110000011000110101110111101010111000010100011101000001110001222211122121211111112122112221212221222211121112211212122111221122112212111111111111111111111", "positions_angstrom": [[5.554, 9.706, 12.253], [4.524, 10.298, 5.783], [1.972, 4.996, 6.329], [3.538, 0.25, 9.739], [1.571, 5.038, 10.391], [7.037, 2.332, 15.521], [3.104, 3.962, 6.899], [0.558, 8.339, 11.84], [6.066, 9.187, 10.817], [0.881, 8.313, 10.253], [0.612, 6.818, 12.399], [1.526, 0.402, 12.754], [3.002, 1.036, 12.235], [7.395, 2.735, 10.082], [4.598, 0.019, 7.421], [3.506, 0.895, 5.12], [0.924, 6.164, 6.794], [7.426, 4.479, 6.176], [9.435, 8.549, 8.493], [4.158, 3.717, 13.794], [9.615, 9.171, 11.972], [1.912, 10.171, 6.724], [0.801, 6.593, 8.363], [9.848, 1.529, 6.127], [7.141, 6.885, 18.259], [0.88, 5.224, 11.883], [3.828, 8.836, 5.559], [5.288, 1.774, 11.324], [4.62, 3.964, 6.232], [5.153, 5.542, 15.975], [4.026, 4.847, 11.192], [10.344, 7.492, 9.306], [3.237, 8.404, 8.077], [3.0, 2.732, 10.165], [7.994, 6.301, 12.717], [5.648, 2.825, 16.311], [3.698, 1.447, 10.793], [7.57, 10.186, 7.376], [6.602, 0.046, 9.988], [2.565, 8.672, 6.603], [8.028, 0.99, 11.91], [9.697, 3.078, 6.534], [6.866, 1.41, 10.791], [7.179, 8.034, 10.87], [7.928, 6.632, 11.161], [2.15, 1.126, 6.003], [9.974, 0.565, 7.44], [9.91, 5.659, 6.41], [6.497, 2.114, 6.763], [3.006, 4.362, 9.99], [7.138, 0.727, 6.193], [9.399, 0.19, 11.369], [8.919, 4.444, 6.882], [8.658, 4.427, 8.5], [4.135, 9.626, 8.706], [7.335, 4.215, 9.4], [5.037, 8.691, 9.668], [3.646, 4.973, 12.827], [6.092, 4.233, 8.378], [0.287, 0.942, 11.812], [2.488, 2.455, 6.899], [8.942, 10.105, 8.258], [6.124, 3.7, 6.835], [1.508, 7.546, 6.12], [8.492, 1.073, 5.348], [7.148, 5.337, 10.512], [9.157, 0.224, 9.766], [9.34, 6.681, 10.294], [3.309, 4.565, 8.364], [6.03, 0.002, 5.247], [0.724, 1.404, 5.27], [2.023, 4.738, 12.913], [3.685, 2.678, 22.062], [5.435, 3.795, 22.344], [0.188, 5.205, 21.862], [5.428, 5.166, 23.812], [1.892, 8.275, 16.335], [7.229, 0.261, 19.796], [7.23, 5.437, 19.781], [7.188, 1.212, 23.453], [7.186, 10.455, 21.871], [5.466, 1.391, 20.12], [1.934, 10.416, 23.825], [5.543, 2.796, 18.528], [7.182, 7.929, 22.054], [5.401, 9.284, 20.223], [1.97, 9.347, 20.184], [0.218, 9.381, 18.249], [1.97, 8.06, 18.499], [3.789, 0.201, 19.752], [0.176, 5.44, 19.744], [1.757, 2.915, 18.294], [3.673, 5.206, 21.862], [8.907, 2.783, 18.263], [8.939, 3.794, 22.346], [8.932, 5.168, 23.813], [0.164, 1.595, 18.0], [5.452, 4.048, 20.188], [8.94, 10.416, 23.823], [5.436, 10.416, 23.826], [5.433, 9.046, 22.353], [3.66, 5.395, 19.724], [3.682, 10.454, 21.869], [4.41, 1.115, 17.911], [0.188, 2.679, 22.064], [3.679, 6.457, 23.447], [1.936, 3.796, 22.35], [0.206, 0.259, 19.69], [0.187, 10.456, 21.865], [0.181, 7.93, 22.057], [5.439, 2.359, 23.873], [1.928, 7.609, 23.877], [8.941, 4.063, 20.146], [1.938, 6.569, 19.964], [1.902, 4.048, 20.128], [3.686, 1.209, 23.453], [7.204, 4.193, 18.187], [8.978, 6.613, 19.894], [3.681, 6.817, 18.171], [1.938, 2.358, 23.88], [5.433, 7.606, 23.875], [2.452, 2.448, 16.466], [2.086, 1.345, 19.578], [7.18, 6.459, 23.442], [8.924, 7.708, 16.466], [7.178, 5.205, 21.858], [5.382, 7.954, 18.625], [8.933, 9.047, 22.349], [0.187, 1.207, 23.453], [2.362, 5.448, 15.829], [5.522, 8.281, 16.467], [8.991, 8.089, 18.42], [7.189, 2.68, 22.059], [8.929, 7.608, 23.874], [6.989, 9.473, 18.213], [0.121, 4.164, 18.106], [1.931, 9.047, 22.35], [3.681, 7.929, 22.063], [1.332, 0.72, 14.289], [3.73, 3.944, 18.19], [1.932, 5.167, 23.824], [8.936, 2.359, 23.88], [8.905, 9.373, 20.153], [0.181, 6.46, 23.447], [2.102, 0.224, 16.135], [7.249, 6.27, 16.15], [6.938, 2.818, 13.977], [8.43, 2.665, 16.242], [8.978, 1.39, 19.859], [0.261, 6.826, 18.128], [3.696, 9.334, 18.202], [7.143, 1.56, 18.184], [8.504, 4.348, 13.412], [6.718, 0.69, 15.312], [4.104, 10.436, 15.238], [0.273, 6.446, 15.958], [5.544, 10.352, 16.711], [1.654, 9.275, 12.581], [4.03, 6.393, 13.456], [10.091, 4.324, 12.058], [5.213, 0.899, 13.538], [3.805, 4.033, 15.799], [3.764, 7.215, 15.449], [5.403, 6.513, 20.041], [9.024, 5.298, 15.263]]}, "structure_after_r2SCAN": {"cell_angstrom": [10.5, 10.5, 29.0], "elements": "O Si O O O Si Si Si Si O O Si O O O O Si O O O O O O Si O Si O O O O O Si O O O O Si O O Si O O Si O Si Si O O O Si Si Si Si O Si Si O Si O O O Si Si O O O O O O O O O O Hf O O O Hf Hf Hf O O O Hf O O O O Hf Hf Hf Hf O Hf Hf O O O O O Hf Hf O O O Hf Hf Hf O O O O O O O Hf O O O O O O O Hf O O Hf Hf Hf O O Hf O O O O Hf O O O O O O Hf Gd Gd O O O O O O Gd O O Gd Zr O O O Gd Zr Gd O O", "tags": "100111011111110000011000110101110111101010111000010100011101000001110001222211122121211111112122112221212221222211121112211212122111221122112212111111111111111111111", "positions_angstrom": [[5.58, 9.821, 12.222], [4.524, 10.298, 5.783], [1.972, 4.996, 6.329], [3.504, 0.262, 9.693], [1.758, 5.226, 10.4], [7.441, 2.284, 15.252], [3.104, 3.962, 6.899], [0.62, 8.395, 11.838], [6.074, 9.183, 10.833], [0.907, 8.31, 10.252], [0.749, 6.891, 12.471], [1.57, 0.492, 12.69], [3.029, 1.113, 12.168], [7.447, 2.688, 9.988], [4.598, 0.019, 7.421], [3.506, 0.895, 5.12], [0.924, 6.164, 6.794], [7.426, 4.479, 6.176], [9.435, 8.549, 8.493], [4.475, 3.678, 13.574], [9.664, 9.197, 11.986], [1.912, 10.171, 6.724], [0.801, 6.593, 8.363], [9.848, 1.529, 6.127], [7.763, 6.862, 17.741], [1.114, 5.326, 11.901], [3.828, 8.836, 5.559], [5.302, 1.8, 11.13], [4.62, 3.964, 6.232], [5.777, 5.639, 15.591], [4.236, 4.778, 11.042], [10.349, 7.498, 9.317], [3.237, 8.404, 8.077], [2.936, 2.762, 10.135], [8.112, 6.294, 12.829], [6.108, 2.809, 16.085], [3.692, 1.482, 10.707], [7.57, 10.186, 7.376], [6.663, -0.017, 9.936], [2.565, 8.672, 6.603], [8.034, 0.979, 11.857], [9.697, 3.078, 6.534], [6.896, 1.376, 10.699], [7.126, 7.97, 10.996], [7.961, 6.606, 11.245], [2.15, 1.126, 6.003], [9.974, 0.565, 7.44], [9.91, 5.659, 6.41], [6.497, 2.114, 6.763], [3.081, 4.383, 9.958], [7.138, 0.727, 6.193], [9.421, 0.208, 11.355], [8.919, 4.444, 6.882], [8.658, 4.427, 8.5], [4.135, 9.626, 8.706], [7.344, 4.202, 9.408], [5.042, 8.702, 9.676], [3.949, 4.967, 12.665], [6.092, 4.233, 8.378], [0.3, 0.987, 11.766], [2.488, 2.455, 6.899], [8.942, 10.105, 8.258], [6.124, 3.7, 6.835], [1.508, 7.546, 6.12], [8.492, 1.073, 5.348], [7.242, 5.273, 10.595], [9.195, 0.21, 9.757], [9.357, 6.725, 10.358], [3.309, 4.565, 8.364], [6.03, 0.002, 5.247], [0.724, 1.404, 5.27], [2.312, 4.862, 12.876], [4.285, 2.718, 21.677], [6.035, 3.835, 21.958], [0.788, 5.245, 21.477], [6.028, 5.206, 23.427], [2.423, 8.326, 16.044], [7.812, 0.262, 19.413], [7.838, 5.465, 19.377], [7.788, 1.252, 23.068], [7.785, 10.495, 21.486], [6.084, 1.39, 19.809], [2.534, 10.455, 23.44], [6.118, 2.796, 18.27], [7.782, 7.969, 21.669], [5.994, 9.295, 19.847], [2.571, 9.362, 19.815], [0.86, 9.466, 17.86], [2.554, 8.072, 18.154], [4.357, 0.202, 19.419], [0.735, 5.475, 19.371], [2.332, 2.952, 17.984], [4.273, 5.246, 21.477], [9.456, 2.804, 17.885], [9.538, 3.833, 21.961], [9.532, 5.208, 23.428], [0.765, 1.601, 17.592], [6.0, 4.095, 19.854], [9.54, 10.456, 23.438], [6.035, 10.456, 23.441], [6.032, 9.086, 21.968], [4.259, 5.449, 19.372], [4.282, 10.494, 21.484], [4.878, 1.207, 17.698], [0.787, 2.718, 21.679], [4.278, 6.497, 23.062], [2.535, 3.836, 21.965], [0.78, 0.292, 19.336], [0.787, 10.496, 21.48], [0.781, 7.97, 21.672], [6.039, 2.398, 23.488], [2.527, 7.649, 23.492], [9.562, 4.102, 19.79], [2.513, 6.588, 19.579], [2.498, 4.096, 19.77], [4.286, 1.249, 23.068], [7.784, 4.071, 17.956], [9.531, 6.649, 19.51], [4.291, 6.868, 17.829], [2.538, 2.398, 23.495], [6.033, 7.646, 23.49], [2.997, 2.521, 16.175], [2.63, 1.355, 19.246], [7.78, 6.499, 23.057], [9.58, 8.002, 16.048], [7.778, 5.244, 21.473], [6.035, 7.956, 18.24], [9.533, 9.086, 21.964], [0.787, 1.247, 23.068], [2.942, 5.539, 15.624], [6.081, 8.388, 16.066], [9.53, 8.133, 18.028], [7.789, 2.719, 21.674], [9.528, 7.648, 23.489], [7.595, 9.439, 17.886], [0.681, 4.164, 17.771], [2.531, 9.086, 21.965], [4.28, 7.969, 21.678], [1.371, 0.86, 14.211], [4.322, 3.997, 17.88], [2.532, 5.206, 23.439], [9.536, 2.399, 23.495], [9.532, 9.404, 19.758], [0.781, 6.5, 23.062], [2.213, 0.282, 16.025], [7.787, 6.845, 15.341], [7.176, 2.809, 13.732], [8.903, 2.704, 15.79], [9.556, 1.424, 19.439], [0.803, 6.883, 17.781], [4.326, 9.35, 17.86], [7.691, 1.532, 17.798], [8.878, 4.234, 13.468], [7.084, 0.674, 15.026], [4.364, 10.562, 15.096], [0.839, 6.542, 15.574], [5.854, 10.416, 16.421], [1.71, 9.362, 12.54], [4.427, 6.396, 13.176], [10.371, 4.356, 12.009], [5.328, 1.192, 13.432], [4.391, 4.161, 15.622], [4.282, 7.333, 15.138], [6.05, 6.54, 19.638], [9.498, 5.458, 15.102]]}, "run_times": ["melt and quench of 2 cells with the learned potential PET-MAD, 64 runs (165 atoms): 2,067 to 12,737 s each on 4 vCPUs (AMD EPYC, Intel Xeon).", "r²SCAN relaxation in VASP, 128 runs (165 atoms): 1,001 to 4,158 s each on 16 vCPUs (AMD EPYC, Intel Xeon).", "HSE06 single point in VASP, 4 runs (165 atoms): 1,374 to 1,859 s each on 16 vCPUs (AMD EPYC, Intel Xeon)."]}